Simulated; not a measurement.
{"formula": "AgMoF6", "space_group": "P-1", "property": "infrared spectrum", "method": {"name": "r²SCAN+U (U = 2.7 eV on Mo), from the harmonic vibrations at Γ and the Born charges, with those charges from Berry phases, and with the electronic permittivity in HSE06", "program": "dft", "known_error": "In our tests of r²SCAN on 200 measured infrared and Raman lines of 41 crystals, half of the frequencies were within 1.6% and nine in ten within 7%, soft ones worst, but no intensity was compared with a measurement; none of those tests was on a magnet."}, "notes": ["In our tests HSE06's electronic permittivity was 5% below the measured one in MnO, and 7 to 25% below PBEsol+U's in four oxides.", "By symmetry, the optical modes are 9Ag, seen in Raman spectra alone; and 12Au, seen in infrared spectra alone.", "Only a few kinds of bond are examined in naming a mode's motion, so it may also stretch others.", "The lines are at their harmonic, transverse frequencies. Stability away from Γ wasn't calculated. Intensities are areas, averaged over directions and for a mole of the formula as it's written. A relative one has the largest as 100, and is null where symmetry forbids the line. Only the main shares of the kinetic energy are given.", "The remaining notes are on the crystal's structure and ground state.", "The gap in r²SCAN+U may be too narrow, but a U on Mo or W can also open a gap in a crystal that is really a metal.", "r²SCAN+U can choose the wrong magnetic order, or give one to a crystal that really has none.", "A U can give moments to a compound with one d electron that really has none, as it does the metal SrVO₃, and VO₂, whose ions really pair."], "caution": "Some of these results are doubtful; see the notes after them.", "structure": {"cell": {"a": 5.108, "b": 5.257, "c": 6.091, "alpha": 116.05, "beta": 90.23, "gamma": 118.69}, "sites": [["Ag", "1a", 0, 0, 0], ["Mo", "1f", 0.5, 0, 0.5], ["F", "2i", 0.122, 0.8403, 0.2884], ["F", "2i", 0.287, 0.8503, 0.7178], ["F", "2i", 0.4366, 0.5746, 0.2909]], "relaxed_in": "r²SCAN+U (U = 2.7 eV on Mo)", "starting_structure": "a guess, made by putting other elements into another crystal's structure, and relaxing or resizing it with learned potentials"}, "values": {"infrared_active_lines": 12, "strongest_line_cm-1": 624, "its_intensity_km_per_mol": 803, "total_intensity_km_per_mol": 2636, "highest_polar_longitudinal_frequency_cm-1": 720, "lines": [{"frequency_cm-1": 66, "symmetry": "Au", "relative_intensity": 4, "raman_active": false, "kinetic_energy": "Ag 50%, F 41%"}, {"frequency_cm-1": 69, "symmetry": "Ag", "relative_intensity": null, "raman_active": true, "kinetic_energy": "F 100%", "motion": "turns MoF₆ groups"}, {"frequency_cm-1": 74, "symmetry": "Ag", "relative_intensity": null, "raman_active": true, "kinetic_energy": "F 100%", "motion": "turns MoF₆ groups"}, {"frequency_cm-1": 74, "symmetry": "Au", "relative_intensity": 5, "raman_active": false, "kinetic_energy": "Ag 48%, F 45%"}, {"frequency_cm-1": 96, "symmetry": "Au", "relative_intensity": 3, "raman_active": false, "kinetic_energy": "Ag 48%, F 42%"}, {"frequency_cm-1": 132, "symmetry": "Au", "relative_intensity": 3, "raman_active": false, "kinetic_energy": "F 63%, Ag 24%", "motion": "bends MoF₆ groups"}, {"frequency_cm-1": 132, "symmetry": "Ag", "relative_intensity": null, "raman_active": true, "kinetic_energy": "F 100%", "motion": "turns MoF₆ groups"}, {"frequency_cm-1": 148, "symmetry": "Au", "relative_intensity": 0, "raman_active": false, "kinetic_energy": "F 74%", "motion": "bends MoF₆ groups"}, {"frequency_cm-1": 165, "symmetry": "Ag", "relative_intensity": null, "raman_active": true, "kinetic_energy": "F 100%", "motion": "bends MoF₆ groups"}, {"frequency_cm-1": 198, "symmetry": "Au", "relative_intensity": 6, "raman_active": false, "kinetic_energy": "F 85%", "motion": "bends MoF₆ groups"}, {"frequency_cm-1": 236, "symmetry": "Au", "relative_intensity": 8, "raman_active": false, "kinetic_energy": "F 72%, Mo 27%", "motion": "bends MoF₆ groups"}, {"frequency_cm-1": 246, "symmetry": "Ag", "relative_intensity": null, "raman_active": true, "kinetic_energy": "F 100%", "motion": "bends MoF₆ groups"}, {"frequency_cm-1": 260, "symmetry": "Au", "relative_intensity": 8, "raman_active": false, "kinetic_energy": "F 77%, Mo 21%", "motion": "bends MoF₆ groups"}, {"frequency_cm-1": 264, "symmetry": "Ag", "relative_intensity": null, "raman_active": true, "kinetic_energy": "F 100%", "motion": "bends MoF₆ groups"}, {"frequency_cm-1": 274, "symmetry": "Au", "relative_intensity": 7, "raman_active": false, "kinetic_energy": "F 76%, Mo 21%", "motion": "bends MoF₆ groups"}, {"frequency_cm-1": 335, "symmetry": "Ag", "relative_intensity": null, "raman_active": true, "kinetic_energy": "F 100%", "motion": "stretches Mo–F antisymmetrically"}, {"frequency_cm-1": 542, "symmetry": "Ag", "relative_intensity": null, "raman_active": true, "kinetic_energy": "F 100%", "motion": "stretches Mo–F antisymmetrically"}, {"frequency_cm-1": 571, "symmetry": "Au", "relative_intensity": 93, "raman_active": false, "kinetic_energy": "F 72%, Mo 28%", "motion": "stretches Mo–F antisymmetrically"}, {"frequency_cm-1": 583, "symmetry": "Au", "relative_intensity": 92, "raman_active": false, "kinetic_energy": "F 74%, Mo 26%", "motion": "stretches Mo–F antisymmetrically"}, {"frequency_cm-1": 624, "symmetry": "Au", "relative_intensity": 100, "raman_active": false, "kinetic_energy": "F 71%, Mo 29%", "motion": "stretches Mo–F antisymmetrically"}, {"frequency_cm-1": 653, "symmetry": "Ag", "relative_intensity": null, "raman_active": true, "kinetic_energy": "F 100%", "motion": "stretches Mo–F symmetrically"}]}, "ground_state": {"method": "r²SCAN+U", "program": "dft", "energy_above_hull_meV_per_atom": 0, "magnetic_order": "ferromagnetic", "kind_of_order_is_decided_in_this_method": false}, "notes_on_the_results": {"notes": ["The second strongest line, at 571 cm⁻¹, is 93% as strong as the strongest, so a small error could make them change places.", "The Born charges, as means over directions and each element's atoms, are 1.34 for Ag, 5.33 for Mo and −1.11 for F. A line's dipole needn't follow from the mean Born charges, since their principal values run from −2.23 to −0.49 for F.", "The remaining notes are on the crystal's structure and ground state.", "The magnetic order is undecided, since the lowest states are too close to rank with confidence.", "The gap depends on the order: in r²SCAN+U and on the same k-points, another state, with opposed spins and no net moment, has a gap that is 0.24 eV wider."]}, "run_times": {"this_property": ["r²SCAN+U finite-difference Γ-point phonons with their ground state (8 atoms, 180 k-points, spin-polarised): 9.2 min on 16 vCPUs (AMD EPYC).", "r²SCAN+U single point with Berry-phase polarisation, 25 runs (8 atoms, 336 k-points, spin-polarised): 16 to 35 s each on 16 vCPUs, summing to 11 min.", "HSE06 single point (8 atoms, 80 k-points, spin-polarised): 2.4 min on 16 vCPUs (AMD EPYC).", "HSE06 DFPT permittivity and Born charges with their ground state (8 atoms, 80 k-points, further k-points of its own for the field's response, spin-polarised): 4.2 min on 32 vCPUs (AMD EPYC).", "Together these used 8.2 vCPU-hours."]}}